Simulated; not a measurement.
{"formula": "KCdPdF6", "space_group": "Imma", "property": "electric field gradients and quadrupole couplings", "method": {"name": "r²SCAN", "program": "dft", "known_error": "In our tests on 74 crystals, none a known magnet or with a U, 83 quadrupole couplings lay typically 10% from the measured ones, but small ones can be far off, and in four salts with nearly degenerate d orbitals Fe's Mössbauer splittings were mostly 1.6 to 3 times too large."}, "notes": ["The gradients are for atoms at rest. Vzz is the tensor's principal value of largest size. A coupling is the size of eQVzz/h, for the isotope's tabulated quadrupole moment Q (Stone, IAEA, INDC(NDS)-0833, 2021). A site's number counts its element's sites in the structure's order.", "The gradients are those of the magnetic state, whose order, uneven filling of the orbitals or slight distortion can give a site a gradient or an asymmetry that the structure's symmetry forbids. Where it makes a site's atoms differ, the largest is given. An NQR line leaves out the hyperfine field of that order, which would split it.", "The remaining notes are on the crystal's structure and ground state.", "r²SCAN can choose the wrong magnetic order, or give one to a crystal that really has none."], "caution": "Some of these results are doubtful; see the notes after them.", "values": {"sites": {"K": {"Vzz_1e21_V_per_m2": -1.35, "asymmetry": 0.46, "Vzz_axis": "along a", "isotope": "39K", "quadrupole_coupling_size_MHz": 1.97, "highest_NQR_line_MHz": 1.02}, "Cd": {"Vzz_1e21_V_per_m2": -12.6, "asymmetry": 0.19}, "Pd": {"Vzz_1e21_V_per_m2": null}, "F1": {"Vzz_1e21_V_per_m2": 6.25, "asymmetry": 0.6}, "F2": {"Vzz_1e21_V_per_m2": -6.82, "asymmetry": 0.95}, "F3": {"Vzz_1e21_V_per_m2": 16.2, "asymmetry": 0.25}}}, "structure": {"cell": {"a": 7.123, "b": 7.625, "c": 10.198}, "sites": [["K", "4e", 0, 0.25, 0.6542], ["Cd", "4c", 0.25, 0.25, 0.25], ["Pd", "4a", 0, 0, 0], ["F", "4e", 0, 0.25, 0.0954], ["F", "4e", 0, 0.25, 0.3696], ["F", "16j", 0.1929, 0.0364, 0.8668]], "relaxed_in": "r²SCAN", "starting_structure": "a calculated one from the Alexandria database"}, "ground_state": {"method": "r²SCAN", "program": "dft", "energy_above_hull_meV_per_atom": 53, "magnetic_order": "antiferromagnetic"}, "notes_on_the_results": {"notes": ["In 10²¹ V/m², Vzz comes out as −10.0 (asymmetry 0.03) at Pd. That isn't given as a value, since it's what is left of large parts that cancel, on which our codes have disagreed.", "Where the asymmetry is near 1, Vzz's sign and axis say little.", "The remaining notes are on the crystal's structure and ground state.", "Without a U, the gap in r²SCAN of a compound with moments on an open d shell can be several times too narrow."]}, "run_times": {"this_property": ["r²SCAN single point with electric field gradients (36 atoms, 72 k-points, spin-polarised): 1.7 min on 16 vCPUs (Intel Xeon)."]}}